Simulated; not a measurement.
{"formula": "Bi2CuIrO6", "space_group": "P-1", "property": "Mössbauer parameters", "of": {"nucleus": "193Ir"}, "method": {"name": "r²SCAN", "program": "dft", "known_error": "These runs use the DFT code's usual PAW data, as the ground state did."}, "notes": ["The hyperfine field rests on the calculated magnetic order, leaves out its orbital and dipolar parts, which can be as large, and isn't given as a value. It has hardly been tested at this nucleus, and may be several times off.", "Spin–orbit coupling is left out, which can move the gradients at and beside Bi and Ir. In our tests it moved some heavy elements' by next to nothing, and Bi's in Bi₂Se₃ by over half.", "The gradients are those of the magnetic state, whose order, uneven filling of the orbitals or slight distortion can give a site a gradient or an asymmetry that the structure's symmetry forbids.", "The gradient at Ir depends on how its open d shell is filled, which spin–orbit coupling, left out here, can change. In our tests on four salts of Fe with nearly degenerate d orbitals, the splittings were mostly 1.6 to 3 times too large.", "The remaining notes are on the crystal's structure and ground state.", "The magnetic orders were compared without spin–orbit coupling, which is strong on Ir, and can change which is lowest.", "r²SCAN+U can choose the wrong magnetic order, or give one to a crystal that really has none.", "With a U, an order of the d orbitals can distort a crystal far more than it really does."], "caution": "The crystal's structure or ground state is in some doubt; see the notes after the results.", "values": {"sites": {"Ir1": {"isomer_shift_mm_per_s": -1.1, "quadrupole_splitting_mm_per_s": 1.69, "Vzz_1e21_V_per_m2": 10.0, "asymmetry": 0.78, "Vzz_axis": "at 86° to its shortest bond (to O)", "contact_hyperfine_field_T": null}, "Ir2": {"isomer_shift_mm_per_s": -0.88, "quadrupole_splitting_mm_per_s": -1.77, "Vzz_1e21_V_per_m2": -11.5, "asymmetry": 0.08, "Vzz_axis": "at 86° to its shortest bond (to O)", "contact_hyperfine_field_T": null}}, "mean_isomer_shift_mm_per_s": -0.99}, "structure": {"cell": {"a": 5.552, "b": 6.038, "c": 7.561, "alpha": 89.93, "beta": 88.2, "gamma": 84.14}, "sites": [["Bi", "2i", 0.009, 0.4299, 0.7634], ["Bi", "2i", 0.482, 0.074, 0.266], ["Cu", "1a", 0, 0, 0], ["Cu", "1h", 0.5, 0.5, 0.5], ["Ir", "1b", 0, 0, 0.5], ["Ir", "1e", 0.5, 0.5, 0], ["O", "2i", 0.1108, 0.0412, 0.7474], ["O", "2i", 0.1634, 0.267, 0.4334], ["O", "2i", 0.2016, 0.3399, 0.0246], ["O", "2i", 0.2925, 0.7736, 0.0686], ["O", "2i", 0.3426, 0.8328, 0.4726], ["O", "2i", 0.3913, 0.5513, 0.748]], "relaxed_in": "r²SCAN+U (U = 3 eV on Cu)", "starting_structure": "a calculated one from the Alexandria database"}, "ground_state": {"method": "r²SCAN+U", "program": "dft", "energy_above_hull_meV_per_atom": 97, "magnetic_order": "ferrimagnetic", "kind_of_order_is_decided_in_this_method": false}, "notes_on_the_results": {"notes": ["The parameters are for atoms at rest. Velocities are for the γ ray of 73 keV. They are calculated without the U, on the structure and in the magnetic order that r²SCAN+U gave. The splitting has the sign of eQVzz, for the ground level's tabulated quadrupole moment Q of +751 mb (Stone, IAEA, INDC(NDS)-0833, 2021). A site's number counts its element's sites in the structure's order.", "At Ir1 the calculation gives a contact hyperfine field of size 22.0 T.", "At Ir2 the calculation gives a contact hyperfine field of size 30.9 T.", "By Löwdin's projections in the DFT code, Ir1's d orbitals hold 7.08 electrons, and dxy + dx²−y² − (dxz + dyz)/2 − dz² is +0.18, with z along the axis of Vzz; Ir2's d orbitals hold 7.02 electrons, and dxy + dx²−y² − (dxz + dyz)/2 − dz² is −0.17, with z along the axis of Vzz. These counts move charge from anions to cations, so they compare only between sites with like neighbours, and to about 0.03 electron. A positive imbalance makes Vzz more positive, but uneven p orbitals, which aren't counted, often outweigh it.", "The isomer shift is against Ir metal, from the density at the nucleus by a straight line that is fitted to the measured shifts of 7 sites. So few sites make the known error itself unsure, and five of them are complex ions, which we calculated in salts of our own choice.", "The remaining notes are on the crystal's structure and ground state.", "The crystal's relaxation began in space group P2_1/c with 20 atoms in the primitive cell, and didn't keep that symmetry.", "The electrons with a U may settle in several states, and this is the lowest that a search found in this cell.", "The crystal comes out as a metal with its U, which suits insulators: a U favours moments, and an order of charges or orbitals that would open a gap can be missed."]}, "run_times": {"this_property": ["r²SCAN single point with electric field gradients (40 atoms, 210 k-points, spin-polarised): 7.8 min on 16 vCPUs (Intel Xeon).", "r²SCAN single point with electric field gradients on a coarser k-mesh as a check (40 atoms, 120 k-points, spin-polarised): 7.4 min on 16 vCPUs (Intel Xeon).", "r²SCAN single point, 3 runs (40 atoms, spin-polarised): from 58 s (3×3×3 k-mesh) to 6.8 min (192 k-points) on 16 vCPUs (AMD EPYC), summing to 13 min.", "Together these used 7.5 vCPU-hours."]}}